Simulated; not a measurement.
{"formula": "Pb2SmAl3O8", "space_group": "Pn-3m", "property": "point defect", "of": {"defect": "Mg on Al's site"}, "method": {"name": "r²SCAN supercell at one k-point, searched from several starting structures in PBEsol, corrected for its size, and set against HSE06's band edges", "program": "VASP 6.6.1, with our DFT code for the band edges and the permittivity, and pydefect 0.10.1 for the correction", "known_error": "Twenty-four acceptors' levels were 0.26 eV from measured ones on average, and mostly too deep; formation energies were 0.5 eV off for Schottky and Frenkel pairs, nearly all in halides, and a like calculation of neutral oxygen vacancies was 0.8 eV off."}, "notes": ["Charges from +1 to −1 were calculated, in a supercell of 56 atoms whose images lie 9.5 Å apart. There, at one mean-value k-point, away from Γ, VASP relaxed nine defect structures with PBEsol, and then, with r²SCAN, the best at each charge that the defect held. A relaxation stops, often at its first step in the second functional, once it is predicted to gain under 4 meV more in the first or 8 meV in the second, and that gain is counted. One that runs out of steps may have up to 50 meV left. The size correction (after Kumagai and Oba) uses a static permittivity of 14.6.", "Only the nearest neighbours are listed, so longer bonds may be left out.", "The remaining notes are on the crystal's structure and ground state.", "Sm is calculated as trivalent, with its 4f electrons held in the core, so their moment and levels are left out. Its PAW file is pslibrary's, regenerated with an added f projector that was set by agreement with VASP.", "Sm's empty 4f level may really lie below the conduction band, and narrow the gap.", "The gap in r²SCAN is usually too narrow, unless a real 4f level lies inside it.", "With spin–orbit coupling a gap in r²SCAN is usually too narrow, so it needn't be nearer the real one than the gap without.", "The ground state's values with spin–orbit coupling are our DFT code's without it, plus the changes that VASP finds in r²SCAN, since our DFT code can't add it with our PAW files that hold 4f electrons in the core."], "caution": "Some of these results are doubtful; see the notes after them.", "values": {"stable_charges": null, "transition_levels": null, "formation_energy_with_fermi_level_at_valence_band_top_eV": null, "formation_energy_with_fermi_level_in_mid_gap_eV": null}, "structure": {"origin_choice": 2, "cell": {"a": 9.506}, "sites": [["Pb", "8e", 0.3832, 0.3832, 0.3832], ["Sm", "4b", 0, 0, 0], ["Al", "12f", 0.5, 0.25, 0.75], ["O", "8e", 0.1404, 0.1404, 0.1404], ["O", "24k", 0.0928, 0.0928, 0.7642]], "relaxed_in": "r²SCAN", "starting_structure": "a measured one from the Crystallography Open Database"}, "ground_state": {"method": "r²SCAN", "program": "our DFT code", "energy_above_hull_meV_per_atom": 18, "magnetic_order_without_4f_moments": "none"}, "notes_on_the_results": {"notes": ["The band edges are HSE06's, by our DFT code, 4.1 eV apart. Aligned by the mean electrostatic potential, HSE06's valence-band top lies 0.47 eV below r²SCAN's, and its conduction-band bottom 0.24 eV above r²SCAN's, whose gap is 3.37 eV with the supercell's settings. These values leave out spin–orbit coupling, which narrows the ground state's gap by 0.46 eV. The 4f electrons of Sm are held in the core, so any band edge, level or trapping that they would bring is left out. Unless it is said below, a deep level stays put while those edges move, so its depth changes by that edge's shift.", "The defect's levels aren't settled, since at a charge of +1 the whole cell rearranged. Started from the same rearrangement, the perfect supercell falls by 0.14 eV in PBEsol, so at the search's rough settings the crystal itself isn't stable.", "The study goes on without counting those runs of the defect, so none of the numbers below is settled. As the Fermi level rises through the gap, the defect's charge goes from 0 to −1. (0/−1) lies 1.01 eV above the valence-band top and 3.06 eV below the conduction-band bottom: its hole traps itself on a single O (one with 1 Al, 1 Mg and 1 Sm neighbours). That comes from the closed shell's own orbital, counted from the band edge, which avoids the self-interaction that spreads such a carrier. This level moves with that edge, so HSE06's shift is no part of its depth.", "At a charge of −1, it has 4 O at 1.91 Å, where Al had 4 O at 1.74 Å. At a charge of 0 the defect has the trapped hole. 78% of its orbital is on one O. The O's bond to Al, of 1.74 Å, lengthens by 0.03 Å, its bond to Mg, of 1.91 Å, lengthens by 0.03 Å, and its bond to Sm, of 2.43 Å, lengthens by 0.50 Å. The O moves 0.41 Å relative to those neighbours.", "Formation energy, not settled: 1.52 eV with the Fermi level in mid-gap (2.55 eV at the valence-band top and −0.52 eV at the conduction-band bottom), under the conditions of growth that favour the defect most, with chemical potentials, counted from the elements at 0 K, of −5.14 eV for Mg and −6.62 eV for Al, in equilibrium with O₂ gas at 1000 K and 1 bar, solid Al₂O₃ from the Materials Project and solid MgAl₂O₄ from the Materials Project. Where the energy is below zero, the defect would form until it had moved the Fermi level. These energies put the crystal 18 meV per atom above its competing phases of other formulas, which is within the functional's error, so it is taken as level with them, which narrows the chemical potentials' range or fixes them.", "At a charge of 0 the defect can capture an electron from the conduction-band bottom, which frees 3.06 eV. Its luminescence isn't settled, since its levels aren't, so these numbers are only for information. The atoms then move, by 4.8 amu^½ Å in mass-weighted distance, and give 1.20 eV to phonons, so the emission peaks at 1.87 eV. Of that relaxation, 0.43 eV is the correction for the cell's size, mostly for the ions' polarisation beyond it. The motion and its forces are only those within the cell. By the forces that set off that motion, the phonons' mean energy is 55 meV, and so the Huang–Rhys factor is 22. That makes the band 0.61 eV wide at half its height in the cold, and 0.68 eV at 300 K. The two states' parabolas cross 0.73 eV up, which is the classical barrier to capture without light. Any error in HSE06's gap passes into these energies.", "At a charge of +1 at least one starting structure didn't settle, or rearranged the whole cell, and is left out.", "These further numbers aren't settled. Another state at a charge of +1 isn't counted, since the whole cell rearranged. If it is counted, then by r²SCAN's own states, at +1, 0 and −1, without the trapped one, (+1/−1) lies 1.02 eV above the valence-band top. A rearranged cell's energy may include the 0.14 eV that the perfect supercell gains too.", "The remaining notes are on the crystal's structure and ground state.", "The ground state's band edges weren't searched for again with spin–orbit coupling, so its gap with that may be too wide."]}, "run_times": {"this_property": ["Our DFT code, r²SCAN single point (56 atoms, 3×3×3 k-mesh): 30 s on 4 vCPUs (Intel Xeon).", "Our DFT code, HSE06 single point with band energies (56 atoms, 2×2×2 k-mesh, bands at 1 k-point): 3.1 min on 32 vCPUs (Intel Xeon).", "Our DFT code, r²SCAN single point with band energies (56 atoms, 3×3×3 k-mesh, bands at 4 k-points): 13 s on 16 vCPUs (Intel Xeon).", "Our DFT code, r²SCAN DFPT Γ-point phonons, permittivity and Born charges with their ground state (56 atoms, 3×3×3 k-mesh): 25 min on 16 vCPUs (AMD EPYC).", "pydefect, finite-size charge corrections, 13 runs: 2 to 4 s each on 4 vCPUs (AMD EPYC), summing to 31 s.", "Its runs, timed or not, include those on the perfect crystal, and any on an element, but not those behind its hull of competing phases."]}}